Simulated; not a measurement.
{"formula": "SrAu4ZnIn", "space_group": "I-4m2", "property": "electric field gradients and quadrupole couplings", "method": {"name": "r²SCAN", "program": "dft", "known_error": "These runs use's own PAW data, which differ from the ground state's."}, "notes": ["The gradients are for atoms at rest. Vzz is the tensor's principal value of largest size. A coupling is the size of eQVzz/h, for the isotope's tabulated quadrupole moment Q (Stone, IAEA, INDC(NDS)-0833, 2021).", "Spin–orbit coupling is left out, which can move the gradients at and beside Au and In. In our tests it moved some heavy elements' by next to nothing, and Bi's in Bi₂Se₃ by over half."], "caution": "Some of these results are doubtful; see the notes after them.", "values": {"sites": {"Sr": {"Vzz_1e21_V_per_m2": -0.22, "asymmetry": 0.0, "isotope": "87Sr", "quadrupole_coupling_size_MHz": 1.62, "highest_NQR_line_MHz": 0.271}, "Au": {"Vzz_1e21_V_per_m2": 12.0, "asymmetry": 0.07, "Vzz_axis": "at right angles to c (towards a neighbouring Sr)", "isotope": "197Au", "quadrupole_coupling_size_MHz": 158, "highest_NQR_line_MHz": 79.2}, "Zn": {"Vzz_1e21_V_per_m2": null}, "In": {"Vzz_1e21_V_per_m2": null}}}, "structure": {"cell": {"a": 7.157, "c": 5.527}, "sites": [["Sr", "2a", 0, 0, 0], ["Au", "8g", 0.3042, 0.3042, 0], ["Zn", "2c", 0, 0.5, 0.25], ["In", "2d", 0, 0.5, 0.75]], "relaxed_in": "r²SCAN", "starting_structure": "a calculated one, made by putting other elements into a structure from the Materials Project or the Crystallography Open Database and relaxing it with the learned potential PET-OMat"}, "ground_state": {"method": "r²SCAN", "program": "dft", "energy_above_hull_meV_per_atom": 30, "magnetic_order": "none"}, "notes_on_the_results": {"notes": ["In 10²¹ V/m², Vzz comes out as +0.18 (asymmetry 0.00) at Zn and −0.62 (asymmetry 0.00) at In. That isn't given as a value, since it changes much with the k-points.", "Among the atoms of Au, Vzz lies along 2 different directions.", "By Löwdin's projections in the DFT code, Au's d orbitals hold 9.72 electrons, and dxy + dx²−y² − (dxz + dyz)/2 − dz² is −0.01, with z along the axis of Vzz. These counts move charge from anions to cations, so they compare only between sites with like neighbours, and to about 0.03 electron. A positive imbalance makes Vzz more positive, but uneven p orbitals, which aren't counted, often outweigh it.", "The gradient at Au is less sure than the known error says. Those of linear gold(I) were 11 to 38% too small, and those of square-planar gold(III) up to 1.9 mm/s off, most of all where the measured one is near zero.", "At Sr, a coarser mesh of k-points may change the gradient by up to a quarter, or by 0.04 × 10²¹ V/m² where it is small."]}, "run_times": {"this_property": ["r²SCAN single point with electric field gradients (7 atoms, 2,916 k-points): 2.5 min on 4 vCPUs (Intel Xeon).", "r²SCAN single point with electric field gradients on a coarser k-mesh as a check (7 atoms, 1,372 k-points): 77 s on 4 vCPUs (Intel Xeon).", "r²SCAN single point (7 atoms, 9×9×9 k-mesh): 24 s on 4 vCPUs (AMD EPYC).", "Together these used 17 vCPU-minutes."]}}